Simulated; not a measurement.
{"formula": "LaY4Bi5", "space_group": "Immm", "property": "band gap", "method": {"name": "HSE06, without phonons or spin–orbit coupling, but for the values that name the coupling", "program": "dft", "known_error": "In our tests HSE06 closed several narrow gaps, of up to 0.3 eV, and an optical one of 0.75 eV. A zero can also be false where the real crystal has a lower symmetry."}, "structure": {"cell": {"a": 4.496, "b": 6.37, "c": 22.485}, "sites": [["La", "2a", 0, 0, 0], ["Y", "4i", 0, 0, 0.2026], ["Y", "4i", 0, 0, 0.3994], ["Bi", "2d", 0.5, 0, 0.5], ["Bi", "4j", 0.5, 0, 0.105], ["Bi", "4j", 0.5, 0, 0.3008]], "relaxed_in": "r²SCAN+rVV10", "starting_structure": "a calculated one from the Alexandria database"}, "values": {"band_gap_eV": 0.0, "band_gap_with_spin_orbit_eV": 0.0}, "ground_state": {"method": "r²SCAN+rVV10", "program": "dft", "energy_above_hull_meV_per_atom": 12, "band_gap_eV": 0.0, "band_gap_with_spin_orbit_eV": 0.0, "magnetic_order": "none"}, "notes_on_the_results": {"notes": ["When HSE06 is made self-consistent with spin–orbit coupling, there is still no gap.", "The remaining notes are on the crystal's structure and ground state.", "Spin–orbit coupling takes the ground state's density of states at the Fermi level from 0.11 to 0.16 per eV per atom."]}, "run_times": {"this_property": ["HSE06 single point with band energies (10 atoms, 64 k-points, bands at 4 k-points): 32 s on 16 vCPUs (AMD EPYC).", "r²SCAN+SOC single point with band energies (10 atoms, 96 k-points, with a search for the band edges over many further k-points): 16 s on 16 vCPUs (AMD EPYC).", "HSE06+SOC single point with band energies (10 atoms, 64 k-points, bands at 3 k-points): 3.3 min on 32 vCPUs (AMD EPYC).", "r²SCAN single point (10 atoms, 25 k-points): 9 s on 4 vCPUs (AMD EPYC).", "r²SCAN single point (10 atoms, 336 k-points): 11 s on 16 vCPUs (AMD EPYC).", "r²SCAN single point with band energies (10 atoms, 200 k-points, bands at 156 k-points): 16 s on 16 vCPUs (AMD EPYC).", "Together these used 2.1 vCPU-hours."]}}